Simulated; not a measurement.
{"formula": "SrMnF6", "space_group": "R-3m", "property": "orbital make-up of the electronic states", "method": {"name": "r²SCAN+U (U = 1.7 eV on Mn), with Löwdin's projections of the states", "program": "our DFT code", "known_error": "In our tests on eleven compounds of Cr to Ni, VASP's U, which acts on other orbitals than our DFT code's, gave the d states 1 to 9 points more of the valence edge, in one made the lowest empty state another band's, and moved the d states' centre up by up to 0.4 eV and the anion's p down by up to 0.6 in the five where those were compared, while another choice of orbitals often changes a share by 10 to 60% of itself."}, "notes": ["Our DFT code projects the states on free atoms' orbitals, made orthogonal by Löwdin's method, and our own script averages over energy, so counts and shares are approximate.", "A shell's centre is the mean energy of the middle 80% of its filled states, over all its element's atoms, and its marks are the means around their 10% and 90% points. Its count includes its share of the bonds, so a formally empty shell has one too.", "What a shell has below the lowest energy that is counted, as in the 2s bands of N, O and F, is left out, so its count can be short.", "Energies are from the valence-band top, and states are counted down to −12 eV. A shell may have gaps between its marks, so its centre is a mean and needn't be a level. Weight in a distant band can pull a mark far out, and the centre too.", "The U lowers the filled states of the shell that it acts on and raises the empty ones, so these figures depend on its size.", "The shares of the highest filled and the lowest empty state are means over any states that are degenerate with them. Those within 0.3 eV can differ, since a flatter band nearby can outweigh that state.", "The rest of the states lies in shells that aren't named, such as most elements' outer s, or in no orbital, as between the atoms. Most metals' empty p shells aren't projected on, so their neighbours' counts and shares take in part of that weight.", "The empty d shell of Sr is projected on for the shares, and not for the counts.", "The d shell of Sr is wide enough to take in part of the neighbours' states, so its weight in the filled states can be too high.", "The remaining notes are on the crystal's structure and ground state.", "In our tests on five chlorides and bromides, the gap in r²SCAN with a U was up to 1.5 eV too narrow. We have tested no fluoride, whose gap may be several eV too narrow.", "r²SCAN+U can choose the wrong magnetic order, or give one to a crystal that really has none."], "caution": "The crystal's structure or ground state is in some doubt; see the notes after the results.", "structure": {"cell": {"a": 7.117, "c": 6.775}, "sites": [["Sr", "3a", 0, 0, 0], ["Mn", "3b", 0, 0, 0.5], ["F", "18h", 0.1168, 0.8832, 0.6614]], "relaxed_in": "r²SCAN+U (U = 1.7 eV on Mn)", "starting_structure": "a calculated one from the Materials Cloud three-dimensional crystals database, as copied in the data set Massive Atomic Diversity"}, "values": {"filled_shells": {"Mn 3d": {"electrons_per_atom": 4.6, "centre_eV": -3.5, "lower_mark_eV": -4.9, "upper_mark_eV": -0.5}, "F 2p": {"electrons_per_atom": 5.6, "centre_eV": -2.07, "lower_mark_eV": -4.1, "upper_mark_eV": -0.6}}, "shares_within_0.3_eV_of_the_valence_band_top_percent": {"F 2p": 78, "Mn 3d": 21, "the rest": 1}, "shares_within_0.3_eV_of_the_conduction_band_bottom_percent": {"Mn 3d": 59, "F 2p": 35, "Sr 4d": 1, "the rest": 4}, "shares_of_the_highest_filled_state_percent": {"F 2p": 73, "Mn 3d": 26, "Sr 4d": 1, "the rest": 1}, "shares_of_the_lowest_empty_state_percent": {"Mn 3d": 60, "F 2p": 32, "Sr 4d": 3, "the rest": 5}, "other_spins_edge_below_the_valence_band_top_eV": 0.06, "other_spins_edge_above_the_conduction_band_bottom_eV": 0.68, "top_and_bottom_have_opposite_spins": false}, "ground_state": {"method": "r²SCAN+U", "program": "our DFT code", "energy_above_hull_meV_per_atom": 0, "magnetic_order": "ferromagnetic", "kind_of_order_is_decided_in_this_method": false}, "notes_on_the_results": {"notes": ["The remaining notes are on the crystal's structure and ground state.", "The magnetic order is undecided, since the lowest states are too close to rank with confidence.", "The gap depends on the order: in r²SCAN+U and on the same k-points, another state, with opposed spins and no net moment, has a gap that is 0.09 eV wider."]}, "run_times": {"this_property": ["Our DFT code, r²SCAN+U single point with density of states, 2 runs (8 atoms, 6×6×6 k-mesh, 12×12×12 k-mesh for the density of states, spin-polarised): 7 to 11 s each on 16 vCPUs (AMD EPYC).", "Of these, the runs added for the analysis of the shells used 2.9 vCPU-minutes.", "Of these, the runs added for the analysis of the band edges used 1.9 vCPU-minutes."]}}